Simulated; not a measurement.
{"formula": "K2MgH4", "space_group": "I4/mmm", "property": "dielectric response", "method": {"name": "r²SCAN perturbation theory, at 0 K", "program": "dft", "known_error": "In our tests against measurements, in r²SCAN, electronic permittivities of main-group and closed-shell compounds were typically 4% too high (65 crystals), and static ones under 20 were 4% off (85, mostly measured at room temperature)."}, "notes": ["The indices and the reflectance, at normal incidence, hold well below the gap and above the vibrations, and the polarisability is by Clausius and Mossotti's relation. A single permittivity is a mean over directions, and the single index and the reflectance follow from the mean electronic permittivity. The principal indices are listed lowest first, and the birefringence is their spread.", "Tensors have x along a and y in the plane of a and b, and a Born tensor is that of the atom at its site's listed position, with a row for each direction of the field. An element's sites are numbered in the structure's order.", "The listed frequencies are harmonic, at Γ and transverse, with each degenerate set given once. Stability away from Γ wasn't calculated.", "The remaining notes are on the crystal's structure and ground state.", "The gap in r²SCAN is typically 20 to 30% too narrow, by our tests."], "values": {"static_permittivity": 7.2, "electronic_permittivity": 2.96, "ionic_permittivity": 4.24, "refractive_index": 1.72, "principal_refractive_indices": [1.704, 1.728, 1.728], "birefringence": 0.024, "reflectance_below_the_gap": 0.07, "electronic_polarisability_Å3_per_formula_unit": 10.3, "static_permittivity_tensor": [[7.61, 0, 0], [0, 7.61, 0], [0, 0, 6.39]], "electronic_permittivity_tensor": [[2.99, 0, 0], [0, 2.99, 0], [0, 0, 2.9]], "born_charges_e": [{"site": "K", "mean": 0.97, "tensor": [[0.97, 0, 0], [0, 0.97, 0], [0, 0, 0.98]]}, {"site": "Mg", "mean": 1.77, "tensor": [[1.85, 0, 0], [0, 1.85, 0], [0, 0, 1.6]]}, {"site": "H1", "mean": -0.92, "tensor": [[-0.82, 0, 0], [0, -1.23, 0], [0, 0, -0.71]]}, {"site": "H2", "mean": -0.94, "tensor": [[-0.87, 0, 0], [0, -0.87, 0], [0, 0, -1.07]]}], "infrared_active_frequencies_cm-1": [193, 201, 585, 662, 715, 991, 1187], "permittivity_that_each_adds": [0.16, 0.22, 2.47, 0.32, 0.88, 0.06, 0.13], "other_optical_frequencies_cm-1": [113, 154, 644, 722, 1036], "highest_polar_longitudinal_frequency_cm-1": 1249}, "structure": {"cell": {"a": 4.009, "c": 13.529}, "sites": [["K", "4e", 0, 0, 0.3558], ["Mg", "2a", 0, 0, 0], ["H", "4c", 0, 0.5, 0], ["H", "4e", 0, 0, 0.1479]], "relaxed_in": "r²SCAN", "starting_structure": "a measured one, of the deuterated compound, from the Crystallography Open Database"}, "ground_state": {"method": "r²SCAN", "program": "dft", "energy_above_hull_meV_per_atom": 0, "magnetic_order": "none"}, "notes_on_the_results": {"notes": ["Of the 4.24 that the ions add to the mean permittivity, 2.47 comes from the vibration at 585 cm⁻¹ (kinetic energy 95% H) and 0.88 from that at 715 cm⁻¹ (91% H). The lowest vibration that adds 0.1 or more is at 193 cm⁻¹ (71% Mg and 26% K), and adds 0.16. The polar vibrations' mean frequency, weighted by what each adds and taken over inverse squares, is 466 cm⁻¹.", "The lowest optical vibration's kinetic energy is 100% K, and the highest one's 99% H.", "The structure's symmetry forbids piezoelectricity."]}, "run_times": {"this_property": ["r²SCAN DFPT Γ-point phonons, permittivity and Born charges with their ground state (7 atoms, 100 k-points, further k-points of its own for the field's response): 17 s on 4 vCPUs (AMD EPYC)."]}}